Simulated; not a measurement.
{"film": "amorphous In–Zn oxide (In:Zn = 1:2)", "defect": "an oxygen vacancy", "method": "Plane-wave PAW DFT in VASP 6.6.1, with the potentials In_d, Ga_d_GW, Zn, O and H, at 450 eV, in a periodic amorphous cell of about 72 metal atoms, made self-consistent at the one k-point (¼, ¼, ¼). Each run begins with a rough one in PBEsol, which in a charged cell gives a BRMIX warning, as it starts from neutral atoms. Every run is a single point at a structure that r²SCAN relaxed in our DFT code, in a cell that a learned potential had quenched. A defect's structure is a minimum from a search about one site. It needn't be the lowest there, nor its charge the stable one. The cell has one defect for about 100 O, and a uniform background cancels any charge. Its O are matched to the perfect film's by the least movement, which also names any vacant site, and a distance from the defect is from the nearest of that site and its H. r²SCAN and LAK are meta-GGAs, and HSE06 is a screened hybrid. A shift is a core electron's binding energy, as XPS sees it, less its element's mean in the perfect cell. An initial-state shift has no hole, and is that of the depth of r²SCAN's 1s level, for the metals too. A shift with the hole comes from the cost in total energy of taking an electron from one atom's O 1s, In 3d, Ga 2p or Zn 2p shell and out of the cell, while the valence electrons relax, without spin, and the atoms and the other core electrons are held. That cost less the 1s level's depth is set against its mean over eight O, or two atoms of that metal, drawn at random from the perfect cell, and the difference is added to the initial-state shift. A defect's cell is aligned with the perfect one on the levels of the half of the atoms that lie furthest from the defect. The atoms described are any hydroxyl's O, the nearest metal to any H on metal and, where electrons are trapped, the nearby metal or pair of metals whose spheres gain most s electrons in r²SCAN. Beside an H, those must also match the metals that hold the electrons in our DFT code. If that leaves no O or no metal, the most changed one is added, which is that within 4 Å whose 1s level the defect moves most, up or down. In, Ga and Zn count as bonded to O within 2.65, 2.35 and 2.5 Å, and to H within 2.45, 2.2 and 2.25, and H to O within 1.3.", "film's_making": "The film is modelled by 7 cubic, periodic and stoichiometric cells of 156 atoms, with no surface and no hydrogen of their own. A learned potential cooled each from a melt, at 10 K/ps from 1,900 to 700 K, at no pressure. 1 more of this film's cells was dropped for beginning to crystallise. r²SCAN relaxed the cells to zero pressure, though a cube keeps a shear stress of about 1 GPa, and aged them: it put a vacancy (neutral, and +2) or a proton at each O, or a hydride beside each metal atom, relaxed, undid that and relaxed again, and kept any form that was over 0.04 eV lower with no O–O or metal–metal bond. A wider search can still find lower ones. A sputtered or ALD film isn't made so, and its structure may differ.", "known_errors": "An initial-state shift can have the wrong sign beside a defect: in our first 450 or so defects, r²SCAN's hole added 0.4 to 1.0 eV at a hydroxyl, and took 0.3 to 1.0 eV from a metal with trapped electrons, 0.2 ± 0.1 from a hydride's metal and 0.1 ± 0.2 from an O beside a vacancy. Beside a charged defect that was alone, with no free carriers, the shifts would be roughly 0.2 eV higher for each positive charge and lower for each negative one, which can be 100% of them, and that isn't added. The few drawn atoms leave the zero of the shifts with a hole unsure by about 0.04 eV, or 8% of a shift of 0.5 eV. In five defects' cells, a cutoff of 600 eV or four k-points moved r²SCAN's shifts by at most 0.01 eV, or 2% of their mean size. Between gases, such shifts were within about 5% of those of PySCF with all electrons, though each metal had only two or three gases. No larger cell was tried, and no second code has repeated a film.", "lab_check": "Against hydroxyls' measured O 1s shifts in eight crystalline hydroxides and oxyhydroxides, r²SCAN's were 14% (0.16 eV) off on average, mostly too small, which passes our bar of 25%. LAK's and HSE06's were 12% off. In amorphous InGaZnO₄, ZnGa₂O₄ and ZnAl₂O₄, seven separations of O 1s from a metal's line, less the same in that metal's own oxide, were 92% (0.23 eV) off in r²SCAN, which misses that bar, though the sources themselves scatter by 0.1 to 0.3 eV. The shifts of metal–metal bonds in GaSe and InSe had the right sign and were 33% too small, but are too few for a test. No shift at a vacancy or a hydride was checked.", "series": "XPS shifts: oxygen vacancies in amorphous In–Zn oxide (In:Zn = 1:2)", "cell": {"name": "cell 5, site 111", "atoms_with_no_defect": "In24 Zn48 O84", "side_Å": 12.48, "film's_density_g/cm³": 6.17}, "charge": "0", "metals_about_the_vacant_site_in_the_perfect_film": "InZn3", "atoms_within_4_Å_of_the_defect_or_described_below,_by_their_numbers_in_this_cell,_xyz_in_Å": "the vacant site: 0.00 0.00 0.00; Zn 40: -0.88 -0.43 1.41; Zn 41: 0.54 -1.74 0.01; O 99: 1.64 1.14 0.91; In 14: -1.23 1.68 -0.78; O 82: 0.58 1.45 -1.92; Zn 50: 2.19 1.35 -0.90; O 112: -1.74 0.09 -2.36; In 8: 0.13 -0.63 -2.92; O 135: 0.93 -2.21 -1.81; O 107: -1.03 2.65 1.21; O 73: 2.24 -1.89 1.03; O 105: -0.03 -1.56 2.90; Zn 52: 2.79 -0.15 1.76; O 109: -2.42 0.14 2.38; O 144: -0.75 -3.39 0.01; In 0: 1.00 2.55 2.20; O 113: 3.29 -0.10 -1.54; O 93: -3.43 1.44 -0.58; Zn 56: -3.59 -0.30 -1.54", "about_this_form": ["In r²SCAN this form's highest filled level lies over the conduction edge or within 0.3 eV of it, so in a larger cell the band may take its electrons.", "The film doesn't go back once this defect is undone, so its changes include a lasting rearrangement."], "atoms": [{"line": "O 1s of atom 112", "is": "the most changed O within 4 Å", "neighbours_(and_how_many_O_each_metal_has)": "Zn at 1.97 Å (4 O), Zn at 2.07 Å (5 O), In at 2.08 Å (5 O), In at 2.29 Å (5 O)", "from_the_defect_Å": 2.93, "in_the_perfect_film": "Zn at 1.97 Å (4 O), In at 2.06 Å (4 O), Zn at 2.13 Å (4 O), In at 2.28 Å (6 O)", "moved_from_there_Å": 0.21, "initial-state_shift_in_r²SCAN_eV": -0.01, "of_which_the_change_from_the_perfect_film_eV": -0.38, "shift_with_the_hole_eV": {"r²SCAN": -0.12, "LAK": -0.14, "HSE06": -0.13}}, {"line": "Zn 2p of atom 40", "is": "a metal with a share of the trapped electrons", "neighbours": "O at 1.90 and 2.05 Å; nearest metal Zn at 2.39 Å", "from_the_defect_Å": 1.72, "in_the_perfect_film": "O at 1.90, 1.92, 1.99 and 2.14 Å; nearest metal Zn at 2.72 Å", "moved_from_there_Å": 0.52, "s_electrons_gained_in_r²SCAN": 0.14, "initial-state_shift_in_r²SCAN_eV": 1.17, "of_which_the_change_from_the_perfect_film_eV": 0.95, "shift_with_the_hole_eV": {"r²SCAN": 0.18, "LAK": 0.14, "HSE06": 0.06}}, {"line": "Zn 2p of atom 41", "is": "a metal with a share of the trapped electrons", "neighbours": "O at 1.92, 1.98 and 2.10 Å; nearest metal Zn at 2.39 Å", "from_the_defect_Å": 1.83, "in_the_perfect_film": "O at 1.95, 1.97, 1.99 and 2.02 Å; nearest metal Zn at 2.85 Å", "moved_from_there_Å": 0.18, "s_electrons_gained_in_r²SCAN": 0.07, "initial-state_shift_in_r²SCAN_eV": 0.57, "of_which_the_change_from_the_perfect_film_eV": 0.3, "shift_with_the_hole_eV": {"r²SCAN": -0.17, "LAK": -0.24, "HSE06": -0.27}}], "other_atoms_within_4_Å": {"columns": "the atom (and its neighbours), its distance from the defect in Å, its initial-state shift in r²SCAN, and the change in that from the perfect film, in eV", "rows": ["O 99 (InZn2, was InZn3) 2.19 -0.15 -0.02", "In 14 (5 O, was 6 O) 2.22 0.28 0.26", "O 82 (In2Zn2, was InZn3) 2.48 0.18 0.21", "Zn 50 (4 O) 2.73 -0.06 0.04", "In 8 (5 O, was 4 O) 2.99 0.03 -0.12", "O 135 (In2Zn2) 3.01 0.08 -0.33", "O 107 (In3Zn) 3.09 0.09 0.16", "O 73 (InZn3) 3.10 0.25 -0.14", "O 105 (Zn4) 3.29 0.27 -0.02", "Zn 52 (4 O) 3.31 -0.11 -0.18", "O 109 (InZn3) 3.39 0.05 0.13", "O 144 (InZn3) 3.47 0.32 -0.34", "In 0 (5 O) 3.51 0.06 0.12", "O 113 (InZn3) 3.63 -0.08 -0.10", "O 93 (InZn3) 3.76 0.20 -0.01", "Zn 56 (5 O, was 4 O) 3.92 -0.46 -0.22"]}, "initial-state_shifts_in_r²SCAN_of_the_cell's_83_O": {"mean_change_from_the_perfect_film_of_the_11_within_4_Å_eV": -0.08, "greatest_eV": {"here": 0.68, "at_the_same_sites_in_the_perfect_film": 0.74}, "number_over_+0.8_eV": {"here": 0, "at_the_same_sites_in_the_perfect_film": 0}}, "mean_seconds_for_one_hole_on_16_vCPUs,_with_the_last_two_starting_from_r²SCAN's_orbitals": {"the start in PBEsol": 210, "r²SCAN": 358, "LAK": 392, "HSE06": 2158}, "run_times": ["r²SCAN ground state, with core levels and field gradients, in VASP, 2 runs (155 to 156 atoms): 443 to 573 s each on 16 vCPUs (AMD EPYC, Intel Xeon).", "single points with a core hole in r²SCAN, then LAK, then HSE06, in VASP, 3 runs (155 atoms): 2,769 to 3,645 s each on 16 vCPUs (AMD EPYC).", "LAK ground state, with core levels and field gradients, in VASP (155 atoms): 694 s on 16 vCPUs (AMD EPYC).", "HSE06 ground state, with core levels and field gradients, in VASP (155 atoms): 2,468 s on 16 vCPUs (AMD EPYC)."]}